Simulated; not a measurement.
{"formula": "Cd5SeS4", "space_group": "R3m", "property": "second-order optical susceptibility", "method": {"name": "r²SCAN perturbation theory to third order, for the electrons at low frequency with the ions held, on the structure from r²SCAN+rVV10", "program": "The DFT code, with our own scripts for the figures over directions", "known_error": "In our tests on CdTe, ZnGeP₂, GaAs and ZnO, whose gaps in r²SCAN are under 1.5 eV, the largest entries were 1.2, 1.2, 1.35 and 3.2 times those measured with infrared light (ZnO's by Zu et al., arXiv:2304.14532), and a smaller entry was far rougher."}, "notes": ["The response has local fields but no excitons, and keeps r²SCAN's own gap, which is about 1.2 eV on its k-mesh, though a mesh can miss the band edges.", "d is half of χ⁽²⁾, in Voigt's notation with x along a and z along c. Symmetry, and Kleinman's at low frequency, gives the entries that aren't listed, and all change sign in the inverted crystal.", "A powder's d is Kurtz and Perry's root mean square over orientations, which ignores phase matching. The largest d is a size, without its sign.", "Miller's ratio is the powder's d over the cube of the mean linear susceptibility.", "The remaining notes are on the crystal's structure and ground state.", "The gap in r²SCAN+rVV10 is typically 20 to 30% too narrow, by our tests."], "structure": {"cell": {"a": 4.171, "c": 51.13}, "sites": [["Cd", "3a", 0, 0, 0], ["Cd", "3a", 0, 0, 0.1965], ["Cd", "3a", 0, 0, 0.3987], ["Cd", "3a", 0, 0, 0.5955], ["Cd", "3a", 0, 0, 0.7976], ["Se", "3a", 0, 0, 0.6471], ["S", "3a", 0, 0, 0.0494], ["S", "3a", 0, 0, 0.2461], ["S", "3a", 0, 0, 0.4483], ["S", "3a", 0, 0, 0.8472]], "relaxed_in": "r²SCAN+rVV10", "starting_structure": "a calculated one from the Alexandria database"}, "values": {"powder_d_pm_per_V": 14.5, "largest_d_with_pump_and_harmonic_polarised_alike_pm_per_V": 21.4, "light_polarised_for_that_d": "along c", "d_pm_per_V": {"d33": 21.4, "d22": -14.4, "d31": -8.95}, "refractive_indices_for_light_polarised": {"across c": 2.391, "along c": 2.384}, "miller_ratio_pm_per_V": 0.14}, "ground_state": {"method": "r²SCAN+rVV10", "program": "dft", "energy_above_hull_meV_per_atom": 7, "magnetic_order": "none"}, "run_times": {"this_property": ["r²SCAN DFPT Raman tensors and χ⁽²⁾ with their ground state (10 atoms, 49 k-points, 392-point k-mesh for the density and further k-points of its own for the field's response): 20 min on 16 vCPUs (AMD EPYC)."]}}